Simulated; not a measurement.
{"formula": "Ti7NbN8", "space_group": "Fm-3m", "property": "core-level binding energy in X-ray photoemission", "of": {"line": "Nb 3d5/2"}, "method": {"name": "HSE06 without the valence electrons' spin–orbit coupling, with a core electron lifted to the Fermi level on one atom in a supercell of 64 atoms, and the valence electrons relaxed (ΔSCF)", "program": "dft", "known_error": "In our tests without moments, this calculation in HSE06 put 15 measured lines of elements past Ti too low by 0.4 to 2.8 eV, so only differences between one element's crystals should be set against measurements."}, "notes": ["The energies are the calculation's own, with no measured line to set their scale. In the supercell, the DFT code's search for a lower state of the electrons was off. Satellites, vibrations and surfaces are left out."], "values": {"binding_energy_from_the_fermi_level_eV": 202.92, "counted_from": "the Fermi level"}, "structure": {"cell": {"a": 8.515}, "sites": [["Ti", "4a", 0, 0, 0], ["Ti", "24d", 0, 0.25, 0.25], ["Nb", "4b", 0.5, 0.5, 0.5], ["N", "8c", 0.25, 0.25, 0.25], ["N", "24e", 0.2461, 0, 0]], "relaxed_in": "r²SCAN", "starting_structure": "an ordered model of a disordered alloy, made by putting other elements into a structure from the Materials Project or the Crystallography Open Database and relaxing it with the learned potential PET-OMat"}, "ground_state": {"method": "r²SCAN", "program": "dft", "energy_above_hull_meV_per_atom": 27, "magnetic_order": "none"}, "notes_on_the_results": {"notes": ["The same calculation in plain r²SCAN gives 204.39 eV. Part of that difference is the core's own, and alike in all of the element's crystals."]}, "run_times": {"this_property": ["HSE06 single point (16 atoms, 6×6×6 k-mesh): 90 s on 16 vCPUs (Intel Xeon).", "HSE06 ΔSCF core-level binding energy from a ground state and a spin-polarised core-hole run (64 atoms, 54 k-points): 17 min on 32 vCPUs (AMD EPYC).", "r²SCAN single point (16 atoms, 6×6×6 k-mesh): 8 s on 4 vCPUs (AMD EPYC).", "r²SCAN ΔSCF core-level binding energy from a ground state and a spin-polarised core-hole run (64 atoms, 54 k-points): 61 s on 16 vCPUs (AMD EPYC).", "Together these used 9.6 vCPU-hours."]}}